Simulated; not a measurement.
{"subject": "Segregation of Ni to the coincidence interface of Ir(111) with Si-terminated 3C-SiC(111)", "series": ["Guests at the coincidence interface of Ir(111) with Si-terminated 3C-SiC(111), in which the guest changes", "Ni at the interfaces of Ir (fcc), in which the other material or the faces that meet changes"], "method": "Plane-wave PAW r²SCAN, at a cutoff of 570 eV, with no spin–orbit coupling, zero-point energy or entropy. The periodic cell has 144 sites and one guest for every 0.77 nm² of the interface, 9.4 Å from its images. Its size is fixed, and its second interface, whose atoms are held, is 13.2 Å away across the Ir. The learned potential PET-MAD proposed forms at the interface from 19 starts. r²SCAN relaxed 4 of those forms, mostly the likeliest to be lowest. The perfect crystal, in a cell of 108 sites, was searched likewise. The starts had the guest both on sites and in holes, and an atom that it replaces goes to the perfect crystal. A guest beside a vacancy wasn't tried, and a large one may lie lower there. Nor was it tried on the sites of the SiC or inside that, where it may lie lower. Relaxations ran to 0.015 eV/Å, looser than the program's default, on 6 k-points with a Gaussian smearing of 0.25 eV. Each energy is a single point on 31 k-points, at a smearing of 0.15 eV, with a search for lower electronic states, extrapolated to no smearing. In those the program solves a few k-points and interpolates to the rest, which isn't its default, and the search's trials take a coarser mesh. The other cells' meshes are about as dense. The other methods are such single points on r²SCAN's lowest structures, scaled to their own volume of Ir: PBEsol (390 eV, lengths × 0.9959) and RPBE (390 eV, lengths × 1.011). Neighbours are an element's atoms up to 1.25 times as far as its nearest. A segregation energy is a form's energy less that of the guest's lowest form in the perfect crystal, so a negative one means that the interface binds it. Whether the guest would dissolve or precipitate isn't tested.", "known_errors": "In our tests on 6 cases at interfaces, twice the area moved the lowest segregation energy by 0.04 eV on average (8% of the mean size, and at most 0.11 eV), and the change in the work of separation by 0.07 eV on average (8% of the mean size, and at most 0.18 eV). Harder searches on other potentials found a form over 0.05 eV lower, in the bulk or at the interface, in none of 20 random cases, and on the faces in 4 of 20. None of those tests had a compound wire or SiO2. ", "lab_check": "Too few measurements could be compared to pass or fail our segregation energies at interfaces. Against the only one, a loosely measured enthalpy at Al's interface with Al₂O₃, r²SCAN bound the guest too weakly, by 57% of the measured size.", "clean_interface": {"method": "r²SCAN", "surface_cells_of_wire_and_partner": [4, 3], "angle_between_their_shortest_lattice_vectors_deg": 30.0, "wire_strain_percent": 0, "partner_principal_strains_percent": [1.9, 1.9], "wire_thickness_A": 13.2, "partner_thickness_A": 10.3, "wire_atoms_in_a_full_layer": 12, "wire_atoms_added_at_the_interface": 0, "wires_outer_layers": [{"atoms": 12, "spacing_from_the_partners_first_layer_A": 2.29}], "pairs_across_the_interface": {"Ir-C": {"shortest_A": 2.82}, "Ir-Si": {"shortest_A": 2.41, "within_3.02_A": {"pairs_per_nm2": 23.4, "mean_A": 2.69}}}, "work_of_separation_J_m2": 4.42, "work_of_parting_one_layer_within_the_wire_J_m2": 4.22, "found_by": "learned potentials' searches over translations and the number of the wire's atoms, with the lowest forms relaxed in r²SCAN. The orientation and termination were chosen, and the interface was kept sharp."}, "in_the_perfect_crystal": [{"form": "in place of Ir", "r²SCAN": {"site_without_the_guest": {"neighbours": "12 Ir at a mean 2.72 Å", "Voronoi_volume_A3": 14.2}, "guest_to_neighbours_A": {"Ir": [2.7, 2.7, 2.7, 2.7, 2.7, 2.7, 2.7, 2.7, 2.7, 2.7, 2.7, 2.7]}, "guest_Voronoi_volume_A3": 14.0, "largest_move_of_the_host_A": 0.02, "guest_Bader_charge_e": 0.38, "guest_Hirshfeld_moment_muB": 0.62}, "PBEsol": {"guest_Hirshfeld_moment_muB": 0.0}, "RPBE": {"guest_Hirshfeld_moment_muB": 0.0}}], "at_the_interface": [{"form": "in place of Ir, 1.1 Å from the plane (the roomiest site)", "such_places_per_nm2": 3.91, "r²SCAN": {"site_without_the_guest": {"neighbours": "9 Ir at a mean 2.71 Å, 1 C at a mean 2.82 Å and 3 Si at a mean 2.97 Å", "Voronoi_volume_A3": 14.8}, "guest_to_neighbours_A": {"Ir": [2.62, 2.62, 2.62, 2.64, 2.64, 2.64, 2.76, 2.76, 2.77], "C": [2.92], "Si": [3.01, 3.01, 3.01]}, "guest_Voronoi_volume_A3": 14.6, "largest_move_of_the_host_A": 0.05, "guest_Bader_charge_e": 0.33, "guest_Hirshfeld_moment_muB": 0.1, "segregation_energy_eV": -0.31}, "PBEsol": {"guest_Hirshfeld_moment_muB": 0.0}, "RPBE": {"guest_Hirshfeld_moment_muB": 0.0}}, {"form": "in place of Ir, 3.4 Å from the plane", "such_places_per_nm2": 3.91, "r²SCAN": {"site_without_the_guest": {"neighbours": "12 Ir at a mean 2.72 Å", "Voronoi_volume_A3": 14.2}, "guest_to_neighbours_A": {"Ir": [2.68, 2.68, 2.68, 2.7, 2.7, 2.7, 2.7, 2.7, 2.7, 2.71, 2.71, 2.71]}, "guest_Voronoi_volume_A3": 13.9, "largest_move_of_the_host_A": 0.05, "guest_Bader_charge_e": 0.37, "guest_Hirshfeld_moment_muB": 0.47, "segregation_energy_eV": -0.04}}, {"form": "in place of Ir, 3.4 Å from the plane (the tightest site)", "such_places_per_nm2": 11.72, "r²SCAN": {"site_without_the_guest": {"neighbours": "12 Ir at a mean 2.71 Å", "Voronoi_volume_A3": 14.2}, "guest_to_neighbours_A": {"Ir": [2.66, 2.66, 2.68, 2.68, 2.69, 2.69, 2.69, 2.7, 2.71, 2.72, 2.72, 2.73]}, "guest_Voronoi_volume_A3": 13.8, "largest_move_of_the_host_A": 0.06, "guest_Bader_charge_e": 0.4, "guest_Hirshfeld_moment_muB": 0.68, "segregation_energy_eV": -0.02}}, {"form": "in place of Ir, 1.1 Å from the plane", "such_places_per_nm2": 11.72, "r²SCAN": {"site_without_the_guest": {"neighbours": "1 Si at a mean 2.41 Å and 9 Ir at a mean 2.72 Å", "Voronoi_volume_A3": 14.8}, "guest_to_neighbours_A": {"Si": [2.4], "Ir": [2.59, 2.68, 2.7, 2.71, 2.71, 2.71, 2.72, 2.72, 2.75]}, "guest_Voronoi_volume_A3": 14.5, "largest_move_of_the_host_A": 0.11, "guest_Bader_charge_e": 0.14, "guest_Hirshfeld_moment_muB": 0.0, "segregation_energy_eV": 0.08}}], "lowest_form": {"segregation_energy_eV": {"r²SCAN": -0.31, "PBEsol": -0.29, "RPBE": -0.3}, "agreement": "The methods agree on the sign. In r²SCAN, PBEsol and RPBE the interface binds the guest. They span 0.02 eV, or 6% of the largest."}, "cohesion": {"method": "The cell is parted between its two materials by 13 Å of vacuum, with a dipole correction, and relaxed. The change in the work of separation is the guest's energy on the faces less that in its lowest form at the interface (Rice and Wang's measure), so a positive one strengthens it and a negative one embrittles it. This is ideal brittle parting, with no plasticity, and it matters only as far as the guest gathers there. r²SCAN relaxed 4 of the potential's forms on the faces. The two materials stay joined at the cell's second interface.", "lab_check": "This sort missed its lab check, of the sign of a guest's effect on adhesion. With the guest in the lowest form that counted on either face, r²SCAN (in some cases r²SCAN+rVV10) had the right sign in 12 of 13 cases where it lowers a measured adhesion, and in 6 of 11 where it raises one (3 of 11 before we found values on oxides' faces unsound, and stopped counting them). With the guest kept on the wire's face those were 9 of 13 and 9 of 11. Most of the measurements are loose, and a bare face can be far more reactive than a real one.", "doubts": ["Some of these results are doubtful; see the notes after them."], "with_the_guest_on_the_face_of_the_wire": {"form": "in place of Ir, 2.2 Å beneath the outermost plane of the face of Ir", "r²SCAN": {"site_without_the_guest": {"neighbours": "12 Ir at a mean 2.71 Å", "Voronoi_volume_A3": 14.0}, "guest_to_neighbours_A": {"Ir": [2.65, 2.65, 2.65, 2.68, 2.68, 2.68, 2.7, 2.7, 2.7, 2.7, 2.7, 2.7]}, "guest_Voronoi_volume_A3": 13.7, "largest_move_of_the_host_A": 0.05, "guest_Bader_charge_e": 0.46, "guest_Hirshfeld_moment_muB": 0.86, "change_in_work_function_eV": -0.03, "segregation_energy_eV": -0.25}, "PBEsol": {"guest_Hirshfeld_moment_muB": 0.0}, "RPBE": {"guest_Hirshfeld_moment_muB": 0.0}, "change_in_work_of_separation_eV_per_guest": {"r²SCAN": 0.06, "PBEsol": 0.13, "RPBE": 0.13}}, "with_the_guest_on_the_face_of_the_other_material": {"form": "added, 1.4 Å beyond the outermost plane of the face of SiC", "r²SCAN": {"guest_to_neighbours_A": {"C": [2.09], "Si": [2.27, 2.27, 2.27]}, "largest_move_of_the_host_A": 0.11, "guest_Bader_charge_e": -0.16, "guest_Hirshfeld_moment_muB": 1.53, "change_in_work_function_eV": -0.14}, "PBEsol": {"guest_Hirshfeld_moment_muB": 1.43}, "RPBE": {"guest_Hirshfeld_moment_muB": 1.45}}, "notes_on_the_results": {"doubts": ["In r²SCAN, PBEsol and RPBE, on the faces, the cell without the guest is magnetic, and the guest can change its moments.", "The clean Ir parts more easily within itself, so this isn't where the joint would break, and its own atoms may also gain by staying on the other face."]}}, "structure": {"about": "The lowest form at the interface, relaxed in r²SCAN, in Å, from the guest outwards. The interface is normal to z.", "cell": [[8.156, 4.709, 0.0], [-8.156, 4.709, 0.0], [0.0, 0.0, 23.485]], "atoms": "Ni 0.00 0.00 0.00; Ir -1.31 2.27 0.08; Ir 2.62 0.00 0.08; Ir -1.31 -2.27 0.08; Ir -1.35 0.77 -2.14; Ir 1.35 0.78 -2.14; Ir 0.00 -1.56 -2.14; Ir 1.38 2.39 0.08; Ir -2.76 0.00 0.08; Ir 1.38 -2.39 0.08; C 0.00 0.00 2.92; Si 1.87 0.00 2.36; Si -0.94 1.62 2.36; Si -0.94 -1.62 2.36; Ir -2.71 -1.57 -2.13; Ir 2.71 -1.56 -2.14; Ir 0.00 3.13 -2.14; Si 1.77 3.07 2.37; Si 1.77 -3.07 2.37; Si -3.55 0.00 2.37; C 2.72 1.57 3.07; C 0.00 -3.14 3.07; C -2.72 1.57 3.07; C 0.00 3.14 3.08; C 2.71 -1.57 3.08; C -2.72 -1.57 3.08; Ir 0.01 1.57 -4.36; Ir 1.36 -0.80 -4.36; Ir -1.37 -0.78 -4.36; Ir 4.08 0.78 -2.12; Ir -4.09 0.79 -2.12; Ir 4.10 -2.30 0.09; Ir 4.11 2.30 0.09; Si 0.00 0.00 4.87; Si 4.49 -1.64 2.37; Ir -2.72 1.57 -4.32; Ir 0.00 -3.14 -4.32; Si 4.49 1.64 2.37; Ir 2.72 1.57 -4.32; Ir -5.44 0.00 0.09; Ir 5.44 0.00 0.08; C 0.90 1.56 5.53; C 0.90 -1.57 5.53; C -1.81 0.00 5.53; Si 2.72 1.57 4.93; Si 0.00 -3.14 4.93; Si -2.72 1.57 4.93; Si 0.00 3.14 4.93; Si 2.71 -1.57 4.93; Si -2.72 -1.57 4.93; Ir 4.07 -0.77 -4.35; Ir -1.37 3.91 -4.35; Ir -2.71 -3.14 -4.35; Ir -4.08 -0.79 -4.35; Ir -5.43 -1.56 -2.12; Ir 5.44 -1.57 -2.12; C 5.44 0.00 2.89; C -5.44 0.00 2.89; Ir 0.00 0.00 -6.55; C 3.63 0.00 5.53; C -1.82 3.14 5.53; C -1.82 -3.15 5.53; Ir 1.35 2.35 -6.58; Ir -2.72 -0.01 -6.58; Ir 2.72 -0.01 -6.58; Ir 1.36 -2.35 -6.58; Ir -1.37 -2.36 -6.58; Ir -1.36 2.36 -6.58; Ir -5.43 1.57 -4.35; Ir 6.79 0.79 -2.12; Ir -6.79 0.78 -2.12; Si 5.44 0.00 4.88; Si -5.44 0.00 4.87; C -4.54 1.56 5.53; C -4.54 -1.56 5.53; Si 0.90 1.56 7.42; Si 0.90 -1.57 7.42; Si -1.81 0.00 7.42; Si 7.33 0.00 2.37; Ir 4.07 2.36 -6.57; Ir -4.08 2.35 -6.57; Ir 0.00 -4.71 -6.57; Ir 8.10 0.00 0.09; Ir -6.80 -0.78 -4.35; C 1.81 -0.01 8.04; C -0.90 1.57 8.04; C -0.91 -1.56 8.04; Si 3.63 0.00 7.42; Si -1.82 3.14 7.42; Si -1.82 -3.15 7.42; Ir 5.44 0.00 -6.55; Ir -5.44 0.00 -6.55; C 1.80 3.15 8.04; C 1.82 -3.14 8.04; C -3.63 -0.01 8.04; Si -4.54 1.56 7.42; Si -4.54 -1.57 7.42; Ir -1.35 0.78 -8.77; Ir -0.01 -1.56 -8.77; Ir 1.35 0.77 -8.77; C -7.24 0.00 5.53; C 4.52 -1.56 8.04; C 4.54 1.57 8.04; Ir 0.00 3.14 -8.84; Ir 2.71 -1.57 -8.84; Ir -2.72 -1.57 -8.84; Ir 4.09 0.78 -8.77; Ir -4.09 0.77 -8.77; Si 1.82 0.01 9.94; Si -0.92 1.57 9.94; Si -0.90 -1.58 9.94; Si -7.24 0.00 7.42; Ir 5.43 -1.56 -8.77; Ir -5.44 -1.56 -8.77; C 0.00 0.00 10.57; Si 1.82 3.13 9.94; Si 1.80 -3.14 9.94; Si -3.62 0.01 9.94; C 7.24 -0.01 8.04; C 2.72 1.57 10.45; C 0.00 -3.14 10.45; C -2.72 1.57 10.45; C 0.00 3.14 10.54; C 2.72 -1.57 10.54; C -2.72 -1.57 10.54; Si 4.52 1.57 9.94; Si 4.54 -1.58 9.94; Ir -0.01 1.58 -10.99; Ir 1.38 -0.78 -10.99; Ir -1.37 -0.80 -10.99; Ir -6.79 0.78 -8.77; Ir 6.79 0.77 -8.77; Ir 2.72 1.57 -10.94; Ir 0.00 -3.14 -10.94; Ir -2.72 1.57 -10.94; Ir 1.35 3.90 -10.99; Ir 2.70 -3.13 -10.99; Ir -4.06 -0.78 -10.99; Ir 4.07 -0.80 -10.99; Ir -1.34 3.93 -10.99; Ir -2.73 -3.13 -10.99; C 5.44 0.00 10.57; C -5.44 0.00 10.57; Si 7.25 0.01 9.94"}, "run_times": ["relaxations with the learned potential PET-MAD, which propose the guest's sites, 3 runs (108 to 144 atoms): 99 to 185 s each on 16 vCPUs (AMD EPYC).", "r²SCAN relaxation, 3 runs (108 to 144 atoms): 135 to 666 s each on 8 vCPUs (AMD EPYC, Intel Xeon).", "r²SCAN relaxation, 3 runs (108 to 144 atoms): 17 to 30 s each on one H100.", "r²SCAN single point, with a search for lower electronic states, in the DFT code (108 atoms): 302 s on 16 vCPUs (AMD EPYC).", "r²SCAN single point, with a search for lower electronic states, in the DFT code, 4 runs (108 to 145 atoms): 31 to 106 s each on one H100.", "PBEsol stresses of the perfect crystal, for its lattice, in the DFT code (1 atoms): 5 s on 16 vCPUs (AMD EPYC).", "PBEsol single point, with a search for lower electronic states, in the DFT code, 2 runs (108 to 144 atoms): 147 to 469 s each on 16 vCPUs (AMD EPYC, Intel Xeon).", "PBEsol single point, with a search for lower electronic states, in the DFT code, 3 runs (108 to 144 atoms): 19 to 70 s each on one H200.", "RPBE stresses of the perfect crystal, for its lattice, in the DFT code (1 atoms): 5 s on 16 vCPUs (AMD EPYC).", "RPBE single point, with a search for lower electronic states, in the DFT code, 2 runs (108 to 144 atoms): 193 to 325 s each on 16 vCPUs (AMD EPYC, Intel Xeon).", "RPBE single point, with a search for lower electronic states, in the DFT code, 3 runs (108 to 144 atoms): 21 to 59 s each on one H200.", "r²SCAN relaxation, 9 runs (144 to 145 atoms): 372 to 2,688 s each on 16 vCPUs (AMD EPYC, Intel Xeon, Intel Xeon 6975P-C).", "r²SCAN single point, with a search for lower electronic states, in the DFT code, 2 runs (144 atoms): 50 to 105 s each on one H200.", "r²SCAN single point, with a search for lower electronic states, in the DFT code, 4 runs (144 atoms): 332 to 1,189 s each on 32 vCPUs (AMD EPYC, Intel Xeon).", "PBEsol single point, with a search for lower electronic states, in the DFT code, 3 runs (144 to 145 atoms): 55 to 99 s each on one H100.", "RPBE single point, with a search for lower electronic states, in the DFT code, 3 runs (144 to 145 atoms): 54 to 73 s each on one H100."]}